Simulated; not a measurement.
{"series": "on several surfaces: first GaEt₃ binds at X–H and loses Et as C₂H₆; and in this step NH₃ replaces the grafted group's Et with NH₂, releasing C₂H₆", "what_changes": "the surface", "about": "These values are gathered from the members' own records, and the series may have further members that aren't given here. A pair of members is compared in the methods that have both. The methods disagree on it if two put it in opposite orders, each by more than any stated margin, and it's otherwise too close to tell if one is within that margin. Signs are counted likewise. A percentage is null where the mean size is within the margin. Agreement between methods doesn't show that they're right.", "quantities": [{"quantity": "the barrier from the lowest earlier minimum on the surface to the saddle, in eV", "methods_and_checks": [{"for": ["α-cristobalite SiO₂(101) with 4.9 single silanols per nm²"], "about": "Plane-wave PAW DFT on slabs in the DFT code, with no zero-point terms. A learned potential proposed the structures, r²SCAN+rVV10 converged them, and any other method is a single point on those. This sort of step missed our check against measurements. Against 4 measured apparent activation energies, of silanes with silica's OH and of water with Al–CH₃, with zero-point terms added, r²SCAN+rVV10 was off by 0.27 eV on average (31% of their mean size), and too low in 2. On the same structures the error was 0.26 eV (30%) in HSE06-D3(BJ), 0.28 eV (33%) in rev-vdW-DF2, 0.48 eV (56%) in RPBE. Of 5 differences over 0.3 eV between those cases, r²SCAN+rVV10 had the right sign in 3, and was off by 0.45 eV (55%) on average. One reference was measured in supercritical CO₂, and one is our slope through two measured rates. No barrier of a metal precursor, or on a nitride, was checked. As a rough test of energies, one molecule's ligand exchanges in r²SCAN+rVV10 released this share of a whole cycle's measured heat, which includes the film's condensation: 72% for Al₂O₃. RPBE has no dispersion term, so can put a state that dispersion binds, as it does a large adsorbed molecule, far too high. The methods' agreement is therefore also counted without it. A value “on a cluster” is a hybrid's on the slab, corrected to the named method on a cluster that is cut from it, and so isn't independent of that hybrid's."}, {"for": ["β-Si₃N₄(0001) with 6.0 NH₂ and 6.0 NH per nm²"], "about": "Plane-wave PAW DFT on slabs in the DFT code, with no zero-point terms. A learned potential proposed the structures, r²SCAN+rVV10 converged them, and any other method is a single point on those. This sort of step missed our check against measurements. Against 4 measured apparent activation energies, of silanes with silica's OH and of water with Al–CH₃, with zero-point terms added, r²SCAN+rVV10 was off by 0.27 eV on average (31% of their mean size), and too low in 2. On the same structures the error was 0.26 eV (30%) in HSE06-D3(BJ), 0.28 eV (33%) in rev-vdW-DF2, 0.48 eV (56%) in RPBE. Of 5 differences over 0.3 eV between those cases, r²SCAN+rVV10 had the right sign in 3, and was off by 0.45 eV (55%) on average. One reference was measured in supercritical CO₂, and one is our slope through two measured rates. No barrier of a metal precursor, or on a nitride, was checked. As a rough test of energies, one molecule's ligand exchanges in r²SCAN+rVV10 released this share of a whole cycle's measured heat, which includes the film's condensation: 72% for Al₂O₃. RPBE has no dispersion term, so can put a state that dispersion binds, as it does a large adsorbed molecule, far too high. The methods' agreement is therefore also counted without it."}], "members": [{"member": "α-cristobalite SiO₂(101) with 4.9 single silanols per nm²", "r²SCAN+rVV10": 1.15, "CCSD(T) on a cluster": 1.4, "HSE06-D3(BJ)": 1.27, "rev-vdW-DF2": 1.14, "RPBE": 1.34, "ωB97M-V": 1.37}, {"member": "β-Si₃N₄(0001) with 6.0 NH₂ and 6.0 NH per nm²", "r²SCAN+rVV10": 1.54, "HSE06-D3(BJ)": 1.61, "rev-vdW-DF2": 1.48, "RPBE": 1.33, "ωB97M-V": 1.71}], "agreement": {"margin": 0.03, "all methods but CCSD(T) on a cluster and RPBE": {"on_each_member's_sign": {"agree": 2, "disagree": 0}, "on_each_pair's_order": {"agree": 1, "disagree": 0}}, "all methods": {"on_each_member's_sign": {"agree": 2, "disagree": 0}, "on_each_pair's_order": {"agree": 0, "disagree": 0, "too_close_to_tell": 1}}, "HSE06-D3(BJ) against r²SCAN+rVV10": {"on_each_member's_sign": {"agree": 2, "disagree": 0}, "on_each_pair's_order": {"agree": 1, "disagree": 0}, "mean_difference": 0.095, "mean_absolute_difference_as_percent_of_the_mean_size": 7.1, "mean_absolute_difference_in_changes_between_members_as_percent_of_their_mean_size": 12.8}, "rev-vdW-DF2 against r²SCAN+rVV10": {"on_each_member's_sign": {"agree": 2, "disagree": 0}, "on_each_pair's_order": {"agree": 1, "disagree": 0}, "mean_difference": -0.035, "mean_absolute_difference_as_percent_of_the_mean_size": 2.6, "mean_absolute_difference_in_changes_between_members_as_percent_of_their_mean_size": 12.8}, "ωB97M-V against r²SCAN+rVV10": {"on_each_member's_sign": {"agree": 2, "disagree": 0}, "on_each_pair's_order": {"agree": 1, "disagree": 0}, "mean_difference": 0.195, "mean_absolute_difference_as_percent_of_the_mean_size": 14.5, "mean_absolute_difference_in_changes_between_members_as_percent_of_their_mean_size": 12.8}, "RPBE against r²SCAN+rVV10": {"on_each_member's_sign": {"agree": 2, "disagree": 0}, "on_each_pair's_order": {"agree": 0, "disagree": 0, "too_close_to_tell": 1}, "mean_difference": -0.01, "mean_absolute_difference_as_percent_of_the_mean_size": 14.9, "mean_absolute_difference_in_changes_between_members_as_percent_of_their_mean_size": 102.6}}}, {"quantity": "the largest rise on the whole way from the reactants to the products, any desorption included, in eV", "methods_and_checks": [{"for": ["α-cristobalite SiO₂(101) with 4.9 single silanols per nm²"], "about": "Plane-wave PAW DFT on slabs in the DFT code, with no zero-point terms. A learned potential proposed the structures, r²SCAN+rVV10 converged them, and any other method is a single point on those. This sort of step missed our check against measurements. Against 4 measured apparent activation energies, of silanes with silica's OH and of water with Al–CH₃, with zero-point terms added, r²SCAN+rVV10 was off by 0.27 eV on average (31% of their mean size), and too low in 2. On the same structures the error was 0.26 eV (30%) in HSE06-D3(BJ), 0.28 eV (33%) in rev-vdW-DF2, 0.48 eV (56%) in RPBE. Of 5 differences over 0.3 eV between those cases, r²SCAN+rVV10 had the right sign in 3, and was off by 0.45 eV (55%) on average. One reference was measured in supercritical CO₂, and one is our slope through two measured rates. No barrier of a metal precursor, or on a nitride, was checked. As a rough test of energies, one molecule's ligand exchanges in r²SCAN+rVV10 released this share of a whole cycle's measured heat, which includes the film's condensation: 72% for Al₂O₃. RPBE has no dispersion term, so can put a state that dispersion binds, as it does a large adsorbed molecule, far too high. The methods' agreement is therefore also counted without it. A value “on a cluster” is a hybrid's on the slab, corrected to the named method on a cluster that is cut from it, and so isn't independent of that hybrid's."}, {"for": ["β-Si₃N₄(0001) with 6.0 NH₂ and 6.0 NH per nm²"], "about": "Plane-wave PAW DFT on slabs in the DFT code, with no zero-point terms. A learned potential proposed the structures, r²SCAN+rVV10 converged them, and any other method is a single point on those. This sort of step missed our check against measurements. Against 4 measured apparent activation energies, of silanes with silica's OH and of water with Al–CH₃, with zero-point terms added, r²SCAN+rVV10 was off by 0.27 eV on average (31% of their mean size), and too low in 2. On the same structures the error was 0.26 eV (30%) in HSE06-D3(BJ), 0.28 eV (33%) in rev-vdW-DF2, 0.48 eV (56%) in RPBE. Of 5 differences over 0.3 eV between those cases, r²SCAN+rVV10 had the right sign in 3, and was off by 0.45 eV (55%) on average. One reference was measured in supercritical CO₂, and one is our slope through two measured rates. No barrier of a metal precursor, or on a nitride, was checked. As a rough test of energies, one molecule's ligand exchanges in r²SCAN+rVV10 released this share of a whole cycle's measured heat, which includes the film's condensation: 72% for Al₂O₃. RPBE has no dispersion term, so can put a state that dispersion binds, as it does a large adsorbed molecule, far too high. The methods' agreement is therefore also counted without it."}], "members": [{"member": "α-cristobalite SiO₂(101) with 4.9 single silanols per nm²", "r²SCAN+rVV10": 1.15, "CCSD(T) on a cluster": 1.4, "HSE06-D3(BJ)": 1.27, "rev-vdW-DF2": 1.14, "RPBE": 1.34, "ωB97M-V": 1.37}, {"member": "β-Si₃N₄(0001) with 6.0 NH₂ and 6.0 NH per nm²", "r²SCAN+rVV10": 1.54, "HSE06-D3(BJ)": 1.61, "rev-vdW-DF2": 1.48, "RPBE": 1.33, "ωB97M-V": 1.71}], "agreement": {"margin": 0.03, "all methods but CCSD(T) on a cluster and RPBE": {"on_each_member's_sign": {"agree": 2, "disagree": 0}, "on_each_pair's_order": {"agree": 1, "disagree": 0}}, "all methods": {"on_each_member's_sign": {"agree": 2, "disagree": 0}, "on_each_pair's_order": {"agree": 0, "disagree": 0, "too_close_to_tell": 1}}, "HSE06-D3(BJ) against r²SCAN+rVV10": {"on_each_member's_sign": {"agree": 2, "disagree": 0}, "on_each_pair's_order": {"agree": 1, "disagree": 0}, "mean_difference": 0.095, "mean_absolute_difference_as_percent_of_the_mean_size": 7.1, "mean_absolute_difference_in_changes_between_members_as_percent_of_their_mean_size": 12.8}, "rev-vdW-DF2 against r²SCAN+rVV10": {"on_each_member's_sign": {"agree": 2, "disagree": 0}, "on_each_pair's_order": {"agree": 1, "disagree": 0}, "mean_difference": -0.035, "mean_absolute_difference_as_percent_of_the_mean_size": 2.6, "mean_absolute_difference_in_changes_between_members_as_percent_of_their_mean_size": 12.8}, "ωB97M-V against r²SCAN+rVV10": {"on_each_member's_sign": {"agree": 2, "disagree": 0}, "on_each_pair's_order": {"agree": 1, "disagree": 0}, "mean_difference": 0.195, "mean_absolute_difference_as_percent_of_the_mean_size": 14.5, "mean_absolute_difference_in_changes_between_members_as_percent_of_their_mean_size": 12.8}, "RPBE against r²SCAN+rVV10": {"on_each_member's_sign": {"agree": 2, "disagree": 0}, "on_each_pair's_order": {"agree": 0, "disagree": 0, "too_close_to_tell": 1}, "mean_difference": -0.01, "mean_absolute_difference_as_percent_of_the_mean_size": 14.9, "mean_absolute_difference_in_changes_between_members_as_percent_of_their_mean_size": 102.6}}}, {"quantity": "the saddle's energy from the gas, in eV", "methods_and_checks": [{"for": ["α-cristobalite SiO₂(101) with 4.9 single silanols per nm²"], "about": "Plane-wave PAW DFT on slabs in the DFT code, with no zero-point terms. A learned potential proposed the structures, r²SCAN+rVV10 converged them, and any other method is a single point on those. This sort of step missed our check against measurements. Against 4 measured apparent activation energies, of silanes with silica's OH and of water with Al–CH₃, with zero-point terms added, r²SCAN+rVV10 was off by 0.27 eV on average (31% of their mean size), and too low in 2. On the same structures the error was 0.26 eV (30%) in HSE06-D3(BJ), 0.28 eV (33%) in rev-vdW-DF2, 0.48 eV (56%) in RPBE. Of 5 differences over 0.3 eV between those cases, r²SCAN+rVV10 had the right sign in 3, and was off by 0.45 eV (55%) on average. One reference was measured in supercritical CO₂, and one is our slope through two measured rates. No barrier of a metal precursor, or on a nitride, was checked. As a rough test of energies, one molecule's ligand exchanges in r²SCAN+rVV10 released this share of a whole cycle's measured heat, which includes the film's condensation: 72% for Al₂O₃. RPBE has no dispersion term, so can put a state that dispersion binds, as it does a large adsorbed molecule, far too high. The methods' agreement is therefore also counted without it. A value “on a cluster” is a hybrid's on the slab, corrected to the named method on a cluster that is cut from it, and so isn't independent of that hybrid's."}, {"for": ["β-Si₃N₄(0001) with 6.0 NH₂ and 6.0 NH per nm²"], "about": "Plane-wave PAW DFT on slabs in the DFT code, with no zero-point terms. A learned potential proposed the structures, r²SCAN+rVV10 converged them, and any other method is a single point on those. This sort of step missed our check against measurements. Against 4 measured apparent activation energies, of silanes with silica's OH and of water with Al–CH₃, with zero-point terms added, r²SCAN+rVV10 was off by 0.27 eV on average (31% of their mean size), and too low in 2. On the same structures the error was 0.26 eV (30%) in HSE06-D3(BJ), 0.28 eV (33%) in rev-vdW-DF2, 0.48 eV (56%) in RPBE. Of 5 differences over 0.3 eV between those cases, r²SCAN+rVV10 had the right sign in 3, and was off by 0.45 eV (55%) on average. One reference was measured in supercritical CO₂, and one is our slope through two measured rates. No barrier of a metal precursor, or on a nitride, was checked. As a rough test of energies, one molecule's ligand exchanges in r²SCAN+rVV10 released this share of a whole cycle's measured heat, which includes the film's condensation: 72% for Al₂O₃. RPBE has no dispersion term, so can put a state that dispersion binds, as it does a large adsorbed molecule, far too high. The methods' agreement is therefore also counted without it."}], "members": [{"member": "α-cristobalite SiO₂(101) with 4.9 single silanols per nm²", "r²SCAN+rVV10": 0.15, "CCSD(T) on a cluster": 0.41, "HSE06-D3(BJ)": 0.24, "rev-vdW-DF2": 0.22, "RPBE": 0.61, "ωB97M-V": 0.42}, {"member": "β-Si₃N₄(0001) with 6.0 NH₂ and 6.0 NH per nm²", "r²SCAN+rVV10": 1.1, "HSE06-D3(BJ)": 1.16, "rev-vdW-DF2": 1.07, "RPBE": 1.23, "ωB97M-V": 1.29}], "agreement": {"margin": 0.03, "all methods but CCSD(T) on a cluster and RPBE": {"on_each_member's_sign": {"agree": 2, "disagree": 0}, "on_each_pair's_order": {"agree": 1, "disagree": 0}}, "all methods": {"on_each_member's_sign": {"agree": 2, "disagree": 0}, "on_each_pair's_order": {"agree": 1, "disagree": 0}}, "HSE06-D3(BJ) against r²SCAN+rVV10": {"on_each_member's_sign": {"agree": 2, "disagree": 0}, "on_each_pair's_order": {"agree": 1, "disagree": 0}, "mean_difference": 0.075, "mean_absolute_difference_as_percent_of_the_mean_size": 12.0, "mean_absolute_difference_in_changes_between_members_as_percent_of_their_mean_size": 3.2}, "rev-vdW-DF2 against r²SCAN+rVV10": {"on_each_member's_sign": {"agree": 2, "disagree": 0}, "on_each_pair's_order": {"agree": 1, "disagree": 0}, "mean_difference": 0.02, "mean_absolute_difference_as_percent_of_the_mean_size": 8.0, "mean_absolute_difference_in_changes_between_members_as_percent_of_their_mean_size": 10.5}, "ωB97M-V against r²SCAN+rVV10": {"on_each_member's_sign": {"agree": 2, "disagree": 0}, "on_each_pair's_order": {"agree": 1, "disagree": 0}, "mean_difference": 0.23, "mean_absolute_difference_as_percent_of_the_mean_size": 36.8, "mean_absolute_difference_in_changes_between_members_as_percent_of_their_mean_size": 8.4}, "RPBE against r²SCAN+rVV10": {"on_each_member's_sign": {"agree": 2, "disagree": 0}, "on_each_pair's_order": {"agree": 1, "disagree": 0}, "mean_difference": 0.295, "mean_absolute_difference_as_percent_of_the_mean_size": 47.2, "mean_absolute_difference_in_changes_between_members_as_percent_of_their_mean_size": 34.7}}}, {"quantity": "the adsorption energy, in eV", "methods_and_checks": [{"for": ["α-cristobalite SiO₂(101) with 4.9 single silanols per nm²"], "about": "Plane-wave PAW DFT on slabs in the DFT code, with no zero-point terms. A learned potential proposed the structures, r²SCAN+rVV10 converged them, and any other method is a single point on those. This sort of step missed our check against measurements. Against 4 measured apparent activation energies, of silanes with silica's OH and of water with Al–CH₃, with zero-point terms added, r²SCAN+rVV10 was off by 0.27 eV on average (31% of their mean size), and too low in 2. On the same structures the error was 0.26 eV (30%) in HSE06-D3(BJ), 0.28 eV (33%) in rev-vdW-DF2, 0.48 eV (56%) in RPBE. Of 5 differences over 0.3 eV between those cases, r²SCAN+rVV10 had the right sign in 3, and was off by 0.45 eV (55%) on average. One reference was measured in supercritical CO₂, and one is our slope through two measured rates. No barrier of a metal precursor, or on a nitride, was checked. As a rough test of energies, one molecule's ligand exchanges in r²SCAN+rVV10 released this share of a whole cycle's measured heat, which includes the film's condensation: 72% for Al₂O₃. RPBE has no dispersion term, so can put a state that dispersion binds, as it does a large adsorbed molecule, far too high. The methods' agreement is therefore also counted without it. A value “on a cluster” is a hybrid's on the slab, corrected to the named method on a cluster that is cut from it, and so isn't independent of that hybrid's."}, {"for": ["β-Si₃N₄(0001) with 6.0 NH₂ and 6.0 NH per nm²"], "about": "Plane-wave PAW DFT on slabs in the DFT code, with no zero-point terms. A learned potential proposed the structures, r²SCAN+rVV10 converged them, and any other method is a single point on those. This sort of step missed our check against measurements. Against 4 measured apparent activation energies, of silanes with silica's OH and of water with Al–CH₃, with zero-point terms added, r²SCAN+rVV10 was off by 0.27 eV on average (31% of their mean size), and too low in 2. On the same structures the error was 0.26 eV (30%) in HSE06-D3(BJ), 0.28 eV (33%) in rev-vdW-DF2, 0.48 eV (56%) in RPBE. Of 5 differences over 0.3 eV between those cases, r²SCAN+rVV10 had the right sign in 3, and was off by 0.45 eV (55%) on average. One reference was measured in supercritical CO₂, and one is our slope through two measured rates. No barrier of a metal precursor, or on a nitride, was checked. As a rough test of energies, one molecule's ligand exchanges in r²SCAN+rVV10 released this share of a whole cycle's measured heat, which includes the film's condensation: 72% for Al₂O₃. RPBE has no dispersion term, so can put a state that dispersion binds, as it does a large adsorbed molecule, far too high. The methods' agreement is therefore also counted without it."}], "members": [{"member": "α-cristobalite SiO₂(101) with 4.9 single silanols per nm²", "note": "In its adsorbed state a bond of the surface's own has already changed.", "r²SCAN+rVV10": -1.01, "CCSD(T) on a cluster": -0.99, "HSE06-D3(BJ)": -1.03, "rev-vdW-DF2": -0.92, "RPBE": -0.73, "ωB97M-V": -0.95}, {"member": "β-Si₃N₄(0001) with 6.0 NH₂ and 6.0 NH per nm²", "r²SCAN+rVV10": -0.44, "HSE06-D3(BJ)": -0.44, "rev-vdW-DF2": -0.41, "RPBE": -0.1, "ωB97M-V": -0.42}], "agreement": {"margin": 0.03, "all methods but CCSD(T) on a cluster and RPBE": {"on_each_member's_sign": {"agree": 2, "disagree": 0}, "on_each_pair's_order": {"agree": 1, "disagree": 0}}, "all methods": {"on_each_member's_sign": {"agree": 2, "disagree": 0}, "on_each_pair's_order": {"agree": 1, "disagree": 0}}, "HSE06-D3(BJ) against r²SCAN+rVV10": {"on_each_member's_sign": {"agree": 2, "disagree": 0}, "on_each_pair's_order": {"agree": 1, "disagree": 0}, "mean_difference": -0.01, "mean_absolute_difference_as_percent_of_the_mean_size": 1.4, "mean_absolute_difference_in_changes_between_members_as_percent_of_their_mean_size": 3.5}, "rev-vdW-DF2 against r²SCAN+rVV10": {"on_each_member's_sign": {"agree": 2, "disagree": 0}, "on_each_pair's_order": {"agree": 1, "disagree": 0}, "mean_difference": 0.06, "mean_absolute_difference_as_percent_of_the_mean_size": 8.3, "mean_absolute_difference_in_changes_between_members_as_percent_of_their_mean_size": 10.5}, "ωB97M-V against r²SCAN+rVV10": {"on_each_member's_sign": {"agree": 2, "disagree": 0}, "on_each_pair's_order": {"agree": 1, "disagree": 0}, "mean_difference": 0.04, "mean_absolute_difference_as_percent_of_the_mean_size": 5.5, "mean_absolute_difference_in_changes_between_members_as_percent_of_their_mean_size": 7.0}, "RPBE against r²SCAN+rVV10": {"on_each_member's_sign": {"agree": 2, "disagree": 0}, "on_each_pair's_order": {"agree": 1, "disagree": 0}, "mean_difference": 0.31, "mean_absolute_difference_as_percent_of_the_mean_size": 42.8, "mean_absolute_difference_in_changes_between_members_as_percent_of_their_mean_size": 10.5}}}, {"quantity": "the reaction energy, in eV", "methods_and_checks": [{"for": ["α-cristobalite SiO₂(101) with 4.9 single silanols per nm²"], "about": "Plane-wave PAW DFT on slabs in the DFT code, with no zero-point terms. A learned potential proposed the structures, r²SCAN+rVV10 converged them, and any other method is a single point on those. This sort of step missed our check against measurements. Against 4 measured apparent activation energies, of silanes with silica's OH and of water with Al–CH₃, with zero-point terms added, r²SCAN+rVV10 was off by 0.27 eV on average (31% of their mean size), and too low in 2. On the same structures the error was 0.26 eV (30%) in HSE06-D3(BJ), 0.28 eV (33%) in rev-vdW-DF2, 0.48 eV (56%) in RPBE. Of 5 differences over 0.3 eV between those cases, r²SCAN+rVV10 had the right sign in 3, and was off by 0.45 eV (55%) on average. One reference was measured in supercritical CO₂, and one is our slope through two measured rates. No barrier of a metal precursor, or on a nitride, was checked. As a rough test of energies, one molecule's ligand exchanges in r²SCAN+rVV10 released this share of a whole cycle's measured heat, which includes the film's condensation: 72% for Al₂O₃. RPBE has no dispersion term, so can put a state that dispersion binds, as it does a large adsorbed molecule, far too high. The methods' agreement is therefore also counted without it. A value “on a cluster” is a hybrid's on the slab, corrected to the named method on a cluster that is cut from it, and so isn't independent of that hybrid's."}, {"for": ["β-Si₃N₄(0001) with 6.0 NH₂ and 6.0 NH per nm²"], "about": "Plane-wave PAW DFT on slabs in the DFT code, with no zero-point terms. A learned potential proposed the structures, r²SCAN+rVV10 converged them, and any other method is a single point on those. This sort of step missed our check against measurements. Against 4 measured apparent activation energies, of silanes with silica's OH and of water with Al–CH₃, with zero-point terms added, r²SCAN+rVV10 was off by 0.27 eV on average (31% of their mean size), and too low in 2. On the same structures the error was 0.26 eV (30%) in HSE06-D3(BJ), 0.28 eV (33%) in rev-vdW-DF2, 0.48 eV (56%) in RPBE. Of 5 differences over 0.3 eV between those cases, r²SCAN+rVV10 had the right sign in 3, and was off by 0.45 eV (55%) on average. One reference was measured in supercritical CO₂, and one is our slope through two measured rates. No barrier of a metal precursor, or on a nitride, was checked. As a rough test of energies, one molecule's ligand exchanges in r²SCAN+rVV10 released this share of a whole cycle's measured heat, which includes the film's condensation: 72% for Al₂O₃. RPBE has no dispersion term, so can put a state that dispersion binds, as it does a large adsorbed molecule, far too high. The methods' agreement is therefore also counted without it."}], "members": [{"member": "α-cristobalite SiO₂(101) with 4.9 single silanols per nm²", "r²SCAN+rVV10": -0.85, "HSE06-D3(BJ)": -0.79, "rev-vdW-DF2": -0.78, "RPBE": -0.91, "ωB97M-V": -0.72}, {"member": "β-Si₃N₄(0001) with 6.0 NH₂ and 6.0 NH per nm²", "r²SCAN+rVV10": -0.82, "HSE06-D3(BJ)": -0.79, "rev-vdW-DF2": -0.78, "RPBE": -1.0, "ωB97M-V": -0.72}], "agreement": {"margin": 0.03, "all methods but RPBE": {"on_each_member's_sign": {"agree": 2, "disagree": 0}, "on_each_pair's_order": {"agree": 0, "disagree": 0, "too_close_to_tell": 1}}, "all methods": {"on_each_member's_sign": {"agree": 2, "disagree": 0}, "on_each_pair's_order": {"agree": 0, "disagree": 0, "too_close_to_tell": 1}}, "HSE06-D3(BJ) against r²SCAN+rVV10": {"on_each_member's_sign": {"agree": 2, "disagree": 0}, "on_each_pair's_order": {"agree": 0, "disagree": 0, "too_close_to_tell": 1}, "mean_difference": 0.045, "mean_absolute_difference_as_percent_of_the_mean_size": 5.4, "mean_absolute_difference_in_changes_between_members_as_percent_of_their_mean_size": 100.0}, "rev-vdW-DF2 against r²SCAN+rVV10": {"on_each_member's_sign": {"agree": 2, "disagree": 0}, "on_each_pair's_order": {"agree": 0, "disagree": 0, "too_close_to_tell": 1}, "mean_difference": 0.055, "mean_absolute_difference_as_percent_of_the_mean_size": 6.6, "mean_absolute_difference_in_changes_between_members_as_percent_of_their_mean_size": 100.0}, "ωB97M-V against r²SCAN+rVV10": {"on_each_member's_sign": {"agree": 2, "disagree": 0}, "on_each_pair's_order": {"agree": 0, "disagree": 0, "too_close_to_tell": 1}, "mean_difference": 0.115, "mean_absolute_difference_as_percent_of_the_mean_size": 13.8, "mean_absolute_difference_in_changes_between_members_as_percent_of_their_mean_size": 100.0}, "RPBE against r²SCAN+rVV10": {"on_each_member's_sign": {"agree": 2, "disagree": 0}, "on_each_pair's_order": {"agree": 0, "disagree": 0, "too_close_to_tell": 1}, "mean_difference": -0.12, "mean_absolute_difference_as_percent_of_the_mean_size": 14.4, "mean_absolute_difference_in_changes_between_members_as_percent_of_their_mean_size": 400.0}}}]}